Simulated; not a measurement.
{"formula": "NiPt2", "space_group": "P2_1/c", "property": "Bader charges", "method": {"name": "r²SCAN, with Bader's analysis of the density", "program": "our DFT code", "known_error": "In our tests on over 100 crystals, our DFT code's and VASP's mean charges of an element differed by 0.01 e in the median, and by about 0.3 e at most, in perchlorates, where our DFT code's match a calculation with all the electrons."}, "notes": ["Sites are numbered by element in the order of the structure's list, and are given only where an element's atoms differ by 0.05 e or more.", "A Bader charge is not an oxidation state: in a salt it's usually smaller, and in an alloy it also counts how the atoms share the space.", "Our own script averages the atoms' charges, and gives any maximum of the density on a bond between two like atoms of a non-metal or metalloid to those atoms.", "Electrons between the atoms, as in an electride, count as an atom's unless the density has a maximum there.", "The values leave out spin–orbit coupling.", "The remaining notes are on the crystal's structure and ground state.", "r²SCAN can give a metal moments that are too large, or that the real one lacks, and can choose the wrong order."], "caution": "The crystal's structure or ground state is in some doubt; see the notes after the results.", "values": {"mean_charges_e": {"Ni": 0.49, "Pt": -0.24}, "charges_of_unlike_sites_e": {"Pt1": -0.3, "Pt2": -0.18}, "mean_basin_volumes_Å3": {"Ni": 10.2, "Pt": 16.0}}, "structure": {"cell": {"a": 6.576, "b": 5.401, "c": 4.744, "beta": 90.73}, "sites": [["Ni", "4e", 0.1658, 0.1256, 0.4205], ["Pt", "4e", 0.1526, 0.6285, 0.4023], ["Pt", "4e", 0.4984, 0.1247, 0.7458]], "relaxed_in": "r²SCAN", "starting_structure": "a calculated one from the Alexandria database"}, "ground_state": {"method": "r²SCAN", "program": "our DFT code", "energy_above_hull_meV_per_atom": 39, "magnetic_order": "ferromagnetic"}, "notes_on_the_results": {"notes": ["The remaining notes are on the crystal's structure and ground state.", "The crystal lies 39 meV per atom above another structure of this formula, one from Alexandria in space group I4/mmm."]}, "run_times": {"this_property": ["Our DFT code, r²SCAN single point with Bader charges (12 atoms, 576 k-points, spin-polarised): 2.5 min on 16 vCPUs (Intel Xeon)."]}}